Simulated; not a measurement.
{"series": "Mo adatoms on Co(0001), with a pseudomorphic cap beneath them", "what_changes": "the cap", "about": "These values are gathered from the members' own records, and the series may have further members that aren't given here. A pair of members is compared in the methods that have both. The methods disagree on it if two put it in opposite orders, each by more than any stated margin, and it's otherwise too close to tell if one is within that margin. Signs are counted likewise. A percentage is null where the mean size is within the margin. Agreement between methods doesn't show that they're right.", "quantities": [{"quantity": "barrier for hopping, in the easiest direction, in eV", "methods_and_checks": [{"for": ["none"], "about": "Plane-wave PAW in the DFT code. Sites and paths were searched on a learned potential that was corrected to each member's first method, and were converged in every semilocal one, while any hybrid's values are single points. A barrier for hopping is the highest saddle on the lowest route that was found from the adatom's lowest site to a copy of it, less that site's energy. On flat faces, mostly of metals, r²SCAN+rVV10's barriers have a median error of 26% against 87 measurements, which misses our mark of 20%."}, {"for": ["1 Cu layer", "2 Cu layers"], "about": "Plane-wave PAW in the DFT code. Sites and paths were searched on a learned potential that was corrected to each member's first method, and were converged in every semilocal one, while any hybrid's values are single points. A barrier for hopping is the highest saddle on the lowest route that was found from the adatom's lowest site to a copy of it, less that site's energy. On flat faces, mostly of metals, r²SCAN+rVV10's barriers have a median error of 26% against 87 measurements, which misses our mark of 20%. No strained, capped, alloyed or partly covered metal was among them."}], "members": [{"member": "none", "note": "Its own record lists a doubt.", "RPBE": 0.306, "r²SCAN+rVV10": 0.231}, {"member": "1 Cu layer", "RPBE": 0.017, "r²SCAN+rVV10": 0.022}, {"member": "2 Cu layers", "RPBE": 0.011, "r²SCAN+rVV10": 0.009}], "agreement": {"margin": 0.02, "r²SCAN+rVV10 against RPBE": {"on_each_member's_sign": {"agree": 1, "disagree": 0, "too_close_to_tell": 2}, "on_each_pair's_order": {"agree": 2, "disagree": 0, "too_close_to_tell": 1}, "mean_difference": -0.024, "mean_absolute_difference_as_percent_of_the_mean_size": 24.6, "mean_absolute_difference_in_changes_between_members_as_percent_of_their_mean_size": 27.1}}}, {"quantity": "adsorption energy, in eV", "methods_and_checks": ["Plane-wave PAW in the DFT code. Sites and paths were searched on a learned potential that was corrected to each member's first method, and were converged in every semilocal one, while any hybrid's values are single points. An adsorption energy is from the clean slab and the free atom, and is negative where the atom binds. Against 26 measured adsorption energies of metal atoms, nearly all on metals, r²SCAN+rVV10's median error is 26% (0.53 eV; always guessing the measured median gives 15%), and it binds too strongly in 21. That misses our mark of 10%."], "members": [{"member": "none", "note": "Its own record lists a doubt.", "RPBE": -3.409, "r²SCAN+rVV10": -3.387}, {"member": "1 Cu layer", "RPBE": -2.2, "r²SCAN+rVV10": -2.75}, {"member": "2 Cu layers", "RPBE": -2.07, "r²SCAN+rVV10": -2.579}], "agreement": {"margin": 0.02, "r²SCAN+rVV10 against RPBE": {"on_each_member's_sign": {"agree": 3, "disagree": 0}, "on_each_pair's_order": {"agree": 3, "disagree": 0}, "mean_difference": -0.346, "mean_absolute_difference_as_percent_of_the_mean_size": 14.1, "mean_absolute_difference_in_changes_between_members_as_percent_of_their_mean_size": 42.7}}}]}